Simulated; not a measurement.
{"formula": "Ca2Hg", "space_group": "Pnma", "property": "electric field gradients and quadrupole couplings", "method": {"name": "r²SCAN", "program": "dft", "known_error": "These runs use's own PAW data, which differ from the ground state's."}, "notes": ["The gradients are for atoms at rest. Vzz is the tensor's principal value of largest size. A coupling is the size of eQVzz/h, for the isotope's tabulated quadrupole moment Q (Stone, IAEA, INDC(NDS)-0833, 2021). A site's number counts its element's sites in the structure's order.", "Spin–orbit coupling is left out, which can move the gradients at and beside Hg. In our tests it moved some heavy elements' by next to nothing, and Bi's in Bi₂Se₃ by over half.", "We haven't compared a gradient at Hg with measurement, so the known error doesn't cover it."], "caution": "Some of these results are doubtful; see the notes after them.", "structure": {"cell": {"a": 7.719, "b": 4.919, "c": 9.861}, "sites": [["Ca", "4c", 0.0265, 0.25, 0.1761], ["Ca", "4c", 0.1506, 0.25, 0.5697], ["Hg", "4c", 0.2459, 0.25, 0.8819]], "relaxed_in": "r²SCAN", "starting_structure": "a calculated one from the Materials Project"}, "values": {"sites": {"Ca1": {"Vzz_1e21_V_per_m2": -0.72, "asymmetry": 0.24, "isotope": "43Ca", "quadrupole_coupling_size_MHz": 0.714, "highest_NQR_line_MHz": 0.152}, "Ca2": {"Vzz_1e21_V_per_m2": -1.4, "asymmetry": 0.99, "isotope": "43Ca", "quadrupole_coupling_size_MHz": 1.38, "highest_NQR_line_MHz": 0.265}, "Hg": {"Vzz_1e21_V_per_m2": -11.4, "asymmetry": 0.79, "Vzz_axis": "at 22° to its shortest bond (to Ca)", "isotope": "201Hg", "quadrupole_coupling_size_MHz": 107, "highest_NQR_line_MHz": 58.5}}}, "ground_state": {"method": "r²SCAN", "program": "dft", "energy_above_hull_meV_per_atom": 0, "magnetic_order": "none"}, "notes_on_the_results": {"notes": ["At Ca1 and Ca2, a coarser mesh of k-points may change the gradient by up to a quarter, or by 0.04 × 10²¹ V/m² where it is small.", "Where the asymmetry is near 1, Vzz's sign and axis say little.", "The remaining notes are on the crystal's structure and ground state.", "Learned potentials relaxed some other structures of this formula and put them higher, and DFT didn't calculate them, so one may still be lower."]}, "run_times": {"this_property": ["r²SCAN single point with electric field gradients (12 atoms, 500 k-points): 2.2 min on 4 vCPUs (Intel Xeon).", "r²SCAN single point with electric field gradients on a coarser k-mesh as a check (12 atoms, 240 k-points): 37 s on 4 vCPUs (Intel Xeon).", "Together these used 11 vCPU-minutes."]}}